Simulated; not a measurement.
{"material": "amorphous SiO₂/largely crystalline HfO₂ with an oxide layer of 75% Be and 25% Mg", "family": "dipole layers between amorphous silica and largely crystalline hafnia", "design": {"dopant": "Be", "codopant": "Mg", "share": 25}, "added_cations_1e14_per_cm2": {"Be": 5.44, "Mg": 1.81}, "method": "Learned potentials made this structure. NEP89 quenched the two films, and PET-MAD relaxed them, and then, with every mass set to 25 u, melted the middle of the stack at 5000 K, held it at 3200 K for 4.5 ps, cooled it to 1400 K in 9 ps and then to 100 K, and relaxed it. r²SCAN at 500 eV (PAW, Γ point, dipole correction) then relaxed it for up to 12 steps, towards 0.12 eV/Å. Atoms tagged 0 stayed where the potentials put them, and those tagged 2 moved as one body. The undoped stacks' and crystalline oxides' values were calculated beforehand in the DFT code, with the same PAW files. A threshold shift is the vacuum step of a blank, which is the same stack with a layer of HfO₂, less this stack's.", "check_against_measurements": "This method missed its check: for six elements, differences between mean shifts were 0.32 V off, where 0.25 was allowed and predicting no change gives 0.44. That supports a large change's direction, and not its size. The other quantities are unchecked. No measured shift was compared for Be.", "limits": "There is no silicon channel, gate metal or fixed charge, and the layer was put at the interface by hand. The potentials have no explicit long-range electrostatics. PET-MAD's energies favour large dipoles more than r²SCAN's do, so it probably exaggerates differences between layers. The slab's free faces can set its gap. The melt's height is fixed by an assumed volume for each oxide, which the added thickness mostly repeats.", "note": "This is one small glass. Its step scatters from glass to glass by 0.6 to 1.2 V, depending on the layer, so only the mean of many is a prediction. A state's shares are as the DFT code divides it among the atoms, and another division would give other shares.", "zero_of_the_shifts": "The blank only adds HfO₂ to HfO₂, which should shift nothing, yet its vacuum step lies 0.26 ± 0.05 V from that of the stack with no layer, for an unknown cause. So the zero of these shifts is unsure by about that much, and those from the blank were mostly more negative than the measured ones.", "threshold_shift_of_all_cells_V": {"mean": 0.016, "standard_error": 0.08, "cells": 127, "mean_from_the_stack_with_no_layer": 0.277}, "r2SCAN": {"vacuum_step_hafnia_less_silica_eV": -1.994, "slab_gap_eV": 4.074, "highest_filled_state_shares": {"O": 0.93, "Si": 0.01, "Hf": 0.03, "Be": 0.02, "Mg": 0.02}, "lowest_empty_state_shares": {"O": 0.39, "Si": 0.0, "Hf": 0.61, "Be": 0.0, "Mg": 0.0}, "threshold_shift_V": 1.019, "largest_force_left_eV_per_angstrom": 0.199, "dopants": {"Be": {"effective_coordination_number": 3.12, "oxygen_bond_angstrom": 1.554, "share_of_its_oxygens_on_Si": 0.41, "share_of_its_oxygens_on_Hf": 0.65}, "Mg": {"effective_coordination_number": 4.33, "oxygen_bond_angstrom": 2.017, "share_of_its_oxygens_on_Si": 0.67, "share_of_its_oxygens_on_Hf": 0.56}}, "Si_O_Si_bridges": 40, "oxygens_on_one_Si": 16, "O_O_bonds": 0}, "structure_from_the_learned_potentials": {"cell_angstrom": [10.5, 10.5, 28.0], "elements": "O O O O O O Si O Si Si Si O O O O O Si Si Si O O O O O O Si Si Si O O O Si O O O O Si O O O O Si O O O O Si Si O O Si Si O O Si O O O O O Si Si Si Si O O O Si O O O Si O O Hf O O Hf O Hf O O O Hf O Hf O O O O Hf O Hf Hf Hf Hf O O O O O O Hf O O O Hf O Hf O O O O Hf O O Hf Hf O O O Hf O O Hf O Hf O O O Hf Hf O O O Hf Hf O O O O Hf O O Be Be O Mg O O Be Be O Mg O O Be O Be O", "tags": "1011100110110100010100100110001000010111100100001000111100111110010101012111221222212211122121112112112221111211222212122112211221112212211122211111111111111111", "positions_angstrom": [[7.588, 2.476, 10.025], [5.072, 6.774, 6.623], [5.346, 6.61, 10.214], [5.416, 4.043, 10.218], [10.093, 9.08, 12.268], [7.881, 7.636, 6.285], [1.552, 8.604, 6.628], [6.124, 7.24, 13.677], [4.44, 5.317, 9.88], [4.148, 9.952, 6.46], [6.947, 9.687, 11.078], [3.19, 5.461, 10.897], [2.979, 3.093, 6.53], [4.362, 9.43, 13.064], [3.766, 5.393, 8.352], [9.77, 1.144, 8.717], [4.413, 2.364, 6.761], [5.171, 8.407, 14.138], [8.202, 1.289, 9.121], [5.93, 2.417, 12.227], [1.189, 4.68, 8.112], [5.832, 3.13, 6.453], [2.117, 9.928, 12.444], [2.469, 7.542, 7.492], [9.342, 5.638, 5.564], [2.244, 6.792, 11.08], [3.814, 9.574, 11.412], [9.357, 4.074, 6.011], [6.7, 7.83, 8.477], [0.802, 9.751, 7.491], [1.136, 6.715, 9.886], [0.252, 5.694, 8.973], [4.373, 0.968, 5.913], [9.897, 6.681, 7.972], [2.63, 5.498, 6.029], [7.854, 5.917, 9.929], [3.447, 0.871, 8.914], [7.508, 10.062, 12.546], [0.69, 9.95, 10.125], [7.402, 1.678, 14.362], [9.561, 6.039, 12.218], [7.42, 2.819, 6.733], [1.883, 1.278, 8.731], [8.546, 8.294, 14.113], [0.444, 3.66, 5.923], [4.423, 2.023, 8.35], [1.805, 4.212, 6.655], [0.62, 0.262, 8.731], [5.384, 9.53, 10.834], [3.784, 10.035, 8.053], [9.432, 7.019, 6.432], [6.34, 7.835, 6.899], [3.128, 8.154, 10.952], [9.976, 4.709, 10.024], [6.828, 7.132, 9.909], [1.496, 6.635, 12.519], [8.34, 2.939, 5.325], [7.462, 1.465, 7.666], [9.814, 4.634, 16.371], [3.471, 0.435, 10.502], [5.996, 2.378, 13.882], [8.807, 5.237, 11.048], [10.392, 4.406, 17.863], [3.541, 6.37, 7.078], [8.438, 3.956, 7.409], [7.71, 10.449, 9.869], [2.795, 9.296, 5.755], [6.621, 3.289, 11.048], [5.598, 9.187, 6.335], [7.506, 8.142, 10.984], [0.24, 7.899, 5.888], [0.636, 10.173, 11.718], [7.692, 3.142, 20.657], [5.215, 2.793, 18.181], [10.323, 8.538, 16.537], [8.272, 5.691, 14.75], [7.692, 10.143, 20.657], [3.854, 1.388, 21.154], [9.804, 2.133, 15.182], [1.188, 6.637, 22.249], [7.736, 1.39, 22.614], [10.22, 6.639, 20.855], [10.22, 3.139, 20.857], [3.236, 3.102, 18.255], [2.483, 4.888, 22.625], [1.189, 3.137, 22.25], [1.256, 8.125, 17.926], [4.233, 6.724, 17.356], [8.434, 1.342, 18.875], [7.736, 4.889, 22.612], [6.443, 3.136, 22.244], [0.295, 2.841, 18.03], [9.106, 4.888, 21.142], [2.554, 6.706, 18.517], [8.181, 3.677, 15.065], [7.521, 9.933, 18.477], [0.042, 1.387, 22.67], [9.128, 4.851, 18.914], [5.961, 9.306, 15.286], [5.296, 1.386, 22.675], [6.294, 3.861, 14.499], [3.597, 8.543, 18.994], [1.189, 10.136, 22.25], [0.042, 4.888, 22.671], [2.442, 6.641, 20.668], [3.049, 3.078, 16.386], [7.005, 3.213, 18.594], [1.264, 5.203, 18.192], [2.67, 9.895, 14.552], [10.218, 10.137, 20.858], [8.609, 10.103, 16.662], [0.513, 0.072, 17.586], [4.967, 10.137, 20.862], [6.443, 6.636, 22.243], [2.483, 1.391, 22.626], [5.296, 8.386, 22.675], [2.25, 10.085, 18.463], [9.106, 1.388, 21.142], [0.848, 9.375, 14.922], [2.441, 3.142, 20.666], [7.693, 6.641, 20.657], [7.905, 6.71, 18.508], [7.928, 2.878, 16.896], [2.484, 8.39, 22.624], [3.855, 8.387, 21.152], [8.906, 8.442, 19.077], [9.639, 1.457, 17.126], [5.296, 4.887, 22.675], [7.735, 8.389, 22.611], [3.829, 8.175, 15.076], [0.63, 2.239, 13.717], [4.858, 8.801, 17.016], [0.042, 8.386, 22.672], [4.967, 3.137, 20.862], [5.764, 10.402, 17.863], [6.443, 10.136, 22.244], [9.106, 8.387, 21.141], [8.918, 7.07, 16.901], [3.198, 1.272, 19.011], [6.505, 8.04, 18.088], [4.967, 6.636, 20.86], [3.854, 4.887, 21.153], [2.441, 10.143, 20.668], [3.841, 4.967, 19.017], [9.505, 6.077, 15.738], [7.611, 6.992, 14.147], [4.676, 1.715, 14.487], [7.604, 10.201, 14.674], [0.598, 4.061, 13.22], [2.224, 1.412, 14.561], [3.445, 2.212, 15.211], [5.001, 5.629, 18.124], [7.77, 4.207, 11.793], [0.133, 7.75, 13.596], [0.239, 6.97, 15.358], [3.185, 10.044, 16.677], [0.453, 5.442, 12.624], [6.474, 5.19, 18.325], [8.622, 8.96, 12.717], [0.155, 1.159, 12.163]]}, "structure_after_r2SCAN": {"cell_angstrom": [10.5, 10.5, 28.0], "elements": "O O O O O O Si O Si Si Si O O O O O Si Si Si O O O O O O Si Si Si O O O Si O O O O Si O O O O Si O O O O Si Si O O Si Si O O Si O O O O O Si Si Si Si O O O Si O O O Si O O Hf O O Hf O Hf O O O Hf O Hf O O O O Hf O Hf Hf Hf Hf O O O O O O Hf O O O Hf O Hf O O O O Hf O O Hf Hf O O O Hf O O Hf O Hf O O O Hf Hf O O O Hf Hf O O O O Hf O O Be Be O Mg O O Be Be O Mg O O Be O Be O", "tags": "1011100110110100010100100110001000010111100100001000111100111110010101012111221222212211122121112112112221111211222212122112211221112212211122211111111111111111", "positions_angstrom": [[7.587, 2.474, 10.024], [5.072, 6.774, 6.623], [5.302, 6.672, 10.206], [5.488, 4.13, 10.09], [9.75, 9.08, 12.181], [7.881, 7.636, 6.285], [1.552, 8.604, 6.628], [5.786, 7.526, 13.589], [4.445, 5.356, 9.856], [4.148, 9.952, 6.46], [6.927, 9.711, 11.008], [3.21, 5.489, 10.895], [2.979, 3.093, 6.53], [4.182, 9.691, 12.858], [3.766, 5.393, 8.352], [9.77, 1.144, 8.717], [4.413, 2.364, 6.761], [4.782, 8.66, 14.014], [8.202, 1.289, 9.121], [5.718, 2.495, 12.041], [1.189, 4.68, 8.112], [5.832, 3.13, 6.453], [1.685, 9.926, 12.444], [2.469, 7.542, 7.492], [9.342, 5.638, 5.564], [2.26, 6.818, 11.042], [3.897, 9.583, 11.227], [9.357, 4.074, 6.011], [6.7, 7.83, 8.477], [0.802, 9.751, 7.491], [1.145, 6.716, 9.866], [0.252, 5.694, 8.973], [4.373, 0.968, 5.913], [9.897, 6.681, 7.972], [2.63, 5.498, 6.029], [7.806, 5.928, 9.979], [3.447, 0.871, 8.914], [7.299, 10.234, 12.485], [0.581, 9.881, 10.076], [6.933, 1.922, 14.267], [9.559, 6.086, 12.206], [7.42, 2.819, 6.733], [1.883, 1.278, 8.731], [8.174, 8.653, 14.282], [0.444, 3.66, 5.923], [4.423, 2.023, 8.35], [1.805, 4.212, 6.655], [0.62, 0.262, 8.731], [5.392, 9.545, 10.61], [3.784, 10.035, 8.053], [9.432, 7.019, 6.432], [6.34, 7.835, 6.899], [3.095, 8.211, 10.903], [9.954, 4.733, 10.03], [6.795, 7.158, 9.919], [1.492, 6.67, 12.464], [8.34, 2.939, 5.325], [7.462, 1.465, 7.666], [9.332, 4.871, 16.125], [3.429, 0.465, 10.502], [5.579, 2.621, 13.684], [8.792, 5.254, 11.061], [9.793, 4.667, 17.655], [3.541, 6.37, 7.078], [8.438, 3.956, 7.409], [7.75, 10.426, 9.83], [2.795, 9.296, 5.755], [6.599, 3.325, 10.98], [5.598, 9.187, 6.335], [7.424, 8.157, 11.02], [0.24, 7.899, 5.888], [0.308, 10.172, 11.632], [7.001, 3.442, 20.406], [4.714, 3.067, 17.926], [9.712, 8.818, 16.193], [7.882, 5.976, 14.484], [7.001, 10.443, 20.406], [3.163, 1.688, 20.903], [9.362, 2.425, 14.914], [0.497, 6.937, 21.998], [7.045, 1.69, 22.363], [9.529, 6.939, 20.604], [9.528, 3.439, 20.606], [2.765, 3.353, 17.977], [1.792, 5.188, 22.374], [0.498, 3.437, 21.999], [0.642, 8.442, 17.659], [3.616, 7.02, 17.136], [7.83, 1.664, 18.628], [7.044, 5.189, 22.361], [5.752, 3.436, 21.993], [-0.302, 3.112, 17.838], [8.415, 5.188, 20.89], [1.9, 7.007, 18.257], [7.761, 3.963, 14.764], [6.92, 10.25, 18.244], [-0.649, 1.688, 22.419], [8.462, 5.084, 18.647], [5.463, 9.592, 15.185], [4.605, 1.687, 22.424], [5.892, 4.15, 14.151], [2.963, 8.823, 18.775], [0.498, 10.436, 21.999], [-0.649, 5.189, 22.42], [1.751, 6.941, 20.417], [2.538, 3.356, 16.119], [6.497, 3.553, 18.308], [0.583, 5.541, 18.036], [2.202, 10.092, 14.374], [9.527, 10.437, 20.607], [8.012, 10.44, 16.46], [-0.066, 0.382, 17.284], [4.276, 10.437, 20.611], [5.752, 6.936, 21.992], [1.792, 1.691, 22.375], [4.604, 8.686, 22.424], [1.624, 10.368, 18.207], [8.415, 1.688, 20.891], [0.374, 9.635, 14.749], [1.75, 3.442, 20.416], [7.002, 6.941, 20.406], [7.321, 7.004, 18.249], [7.414, 3.223, 16.612], [1.792, 8.69, 22.372], [3.164, 8.687, 20.901], [8.275, 8.741, 18.844], [9.072, 1.766, 16.865], [4.605, 5.187, 22.424], [7.044, 8.689, 22.36], [3.378, 8.399, 14.832], [0.221, 2.312, 13.467], [4.277, 9.062, 16.854], [-0.65, 8.686, 22.421], [4.276, 3.437, 20.611], [5.134, 10.674, 17.736], [5.752, 10.436, 21.993], [8.415, 8.687, 20.89], [8.408, 7.273, 16.678], [2.591, 1.558, 18.767], [5.95, 8.324, 17.802], [4.276, 6.936, 20.609], [3.163, 5.187, 20.902], [1.75, 10.444, 20.416], [3.213, 5.247, 18.761], [9.071, 6.31, 15.525], [7.228, 7.326, 14.113], [4.22, 2.039, 14.254], [7.088, 10.498, 14.601], [0.591, 4.051, 12.915], [1.797, 1.589, 14.362], [2.963, 2.488, 14.954], [4.38, 5.929, 17.902], [7.78, 4.176, 11.818], [-0.018, 7.698, 13.342], [-0.177, 7.182, 15.179], [2.64, 10.298, 16.485], [0.48, 5.465, 12.483], [5.858, 5.514, 18.072], [8.421, 9.239, 12.893], [-0.25, 1.163, 11.943]]}, "run_times": ["melt and quench of 2 cells with the learned potential PET-MAD, 64 runs (160 atoms): 1,995 to 9,053 s each on 4 vCPUs (AMD EPYC, Intel Xeon).", "r²SCAN relaxation, 128 runs (160 atoms): 138 to 1,126 s each on 16 vCPUs (AMD EPYC, Intel Xeon).", "HSE06 single point, 4 runs (160 atoms): 583 to 738 s each on 16 vCPUs (Intel Xeon)."]}